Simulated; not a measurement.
{"formula": "Ti5Si", "space_group": "Cmmm", "property": "plasma frequency and Fermi velocity", "method": {"name": "r²SCAN", "program": "The DFT code and BoltzTraP2 26.3.1", "known_error": "In our tests on 28 metals, its plasma frequencies missed the measured ones by 13% in the median and were mostly too high, most of all in the magnets Fe and FeSn, at 1.7 and 2.6 times the measured."}, "notes": ["BoltzTraP2 interpolated the bands from 1224 irreducible k-points. The sums over the Fermi surface are at 300 K, without spin–orbit coupling. The plasma frequency is Drude's, unscreened. All electrons are taken to have one mean free path λ, which isn't calculated. Correlations that make electrons heavier are left out.", "These are the figures of the magnetic order that is given, and can change much with that order."], "caution": "The crystal's structure or ground state is in some doubt; see the notes after the results.", "values": {"plasma_frequency_eV": 2.32, "rms_fermi_velocity_1e5_m_per_s": 2.19, "resistivity_times_mean_free_path_1e-16_ohm_m2": 21.7, "lowest_plasma_frequency_eV": 1.69, "highest_plasma_frequency_eV": 2.7, "resistivity_times_mean_free_path_along_best_axis_1e-16_ohm_m2": 17.1, "resistivity_times_mean_free_path_along_worst_axis_1e-16_ohm_m2": 33.8}, "structure": {"cell": {"a": 3.88, "b": 13.118, "c": 3.828}, "sites": [["Ti", "2a", 0, 0, 0], ["Ti", "4i", 0, 0.3455, 0], ["Ti", "4j", 0, 0.1637, 0.5], ["Si", "2c", 0.5, 0, 0.5]], "relaxed_in": "r²SCAN", "starting_structure": "a calculated one from the Alexandria database"}, "ground_state": {"method": "r²SCAN", "program": "dft", "energy_above_hull_meV_per_atom": 75, "magnetic_order": "antiferromagnetic"}, "notes_on_the_results": {"notes": ["The plasma frequency is 2.70 eV along c, 2.46 along a and 1.69 along b, with a root mean square of 2.32. On their own k-mesh, these sums have 0.70 states per eV and atom at the Fermi level.", "The resistivity times λ is 17.1 × 10⁻¹⁶ Ω m² along c, 20.0 along a and 33.8 along b, with a harmonic mean of 21.7.", "The remaining notes are on the crystal's structure and ground state.", "Another structure of this formula, one from the Materials Project in space group R32, lies 22 meV per atom below the crystal.", "Only some starts reach its moments, and DFT often gives such a metal moments that the real one lacks, so this one's may not be real."]}, "run_times": {"this_property": ["r²SCAN single point with band energies, 8 runs (12 atoms, 540 k-points, spin-polarised): from 23 s (bands at 81 k-points) to 56 s (bands at 612 k-points) on 16 vCPUs, summing to 5.3 min.", "BoltzTraP2, band interpolation and Boltzmann transport, 4 runs (12 atoms, 20 bands): from 6 s (81 irreducible k-points) to 14 s (1,224 irreducible k-points) on 4 vCPUs (AMD EPYC), summing to 36 s.", "Together these used 88 vCPU-minutes."]}}